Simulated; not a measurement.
{"formula": "Sr2ZnBiAs", "space_group": "P2_1/m", "property": "spin–orbit splittings at the band edges", "method": {"name": "r²SCAN with spin–orbit coupling", "program": "dft", "known_error": "In our tests on 11 semiconductors with no atom heavier than tellurium, r²SCAN's split-off energies were typically 5% under the measured ones (in Carrier and Wei, arXiv:cond-mat/0403409), while its gaps are usually too narrow, and its spin splittings have had only one test against measurement (Sakano et al., arXiv:1205.3005)."}, "notes": ["The bands, and so the gap, were made self-consistent with spin–orbit coupling, with no atom moved.", "The crystal has an inversion, which with time reversal keeps every level twofold, so no band's spins are split.", "Coordinates of k are in the reciprocal axes of the conventional cell.", "The remaining notes are on the crystal's structure and ground state.", "Without spin–orbit coupling, the gap in r²SCAN+rVV10 of a compound of Pb, Bi or Po can be far wider than the real one, as it is in PbTe and Bi₂Te₃.", "With spin–orbit coupling a gap in r²SCAN+rVV10 is usually too narrow, so it needn't be nearer the real one than the gap without."], "structure": {"cell": {"a": 7.661, "b": 4.526, "c": 9.464, "beta": 106.24}, "sites": [["Sr", "2e", 0.1942, 0.25, 0.3977], ["Sr", "2e", 0.231, 0.25, 0.9727], ["Zn", "2e", 0.5136, 0.25, 0.7357], ["Bi", "2e", 0.6953, 0.25, 0.302], ["As", "2e", 0.8309, 0.25, 0.823]], "relaxed_in": "r²SCAN+rVV10", "starting_structure": "a calculated one from the Alexandria database"}, "values": {"r²SCAN_gap_without_the_coupling_eV": 0.55, "r²SCAN_gap_with_the_coupling_eV": 0.43, "valence_top_at": "Γ", "conduction_bottom_at": "near k = (0.29, 0.48, −0.15)", "valence_spin_splitting_meV": 0, "valence_spin_splitting_coefficient_α_eV_Å": 0, "conduction_spin_splitting_meV": 0, "conduction_spin_splitting_coefficient_α_eV_Å": 0}, "ground_state": {"method": "r²SCAN+rVV10", "program": "dft", "energy_above_hull_meV_per_atom": 29, "magnetic_order": "none"}, "notes_on_the_results": {"notes": ["Without the coupling, neither edge is a threefold level that lies clear of the other bands, so no split-off energy is given."]}, "run_times": {"this_property": ["r²SCAN single point, 2 runs (10 atoms): 10 s (32 k-points) and 19 s (120 k-points) on 4 vCPUs (AMD EPYC).", "r²SCAN single point with band energies (10 atoms, 72 k-points, bands at 133 k-points): 15 s on 16 vCPUs (AMD EPYC).", "r²SCAN single point with band energies (10 atoms, 72 k-points, bands at 16 k-points): 17 s on 4 vCPUs (AMD EPYC).", "r²SCAN+SOC single point with band energies (10 atoms, 50 k-points, with a search for the band edges over many further k-points): 16 s on 16 vCPUs (AMD EPYC).", "Together these used 11 vCPU-minutes."]}}